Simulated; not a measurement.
{"formula": "YFe4Sb12", "space_group": "Im-3", "property": "electric field gradients and quadrupole couplings", "method": {"name": "r²SCAN", "program": "dft", "known_error": "In our tests on 74 crystals, none a known magnet or with a U, 83 quadrupole couplings lay typically 10% from the measured ones, but small ones can be far off, and in four salts with nearly degenerate d orbitals Fe's Mössbauer splittings were mostly 1.6 to 3 times too large."}, "notes": ["The gradients are for atoms at rest. Vzz is the tensor's principal value of largest size. A coupling is the size of eQVzz/h, for the isotope's tabulated quadrupole moment Q (Stone, IAEA, INDC(NDS)-0833, 2021).", "Spin–orbit coupling is left out, which can move the gradients at and beside Sb. In our tests it moved some heavy elements' by next to nothing, and Bi's in Bi₂Se₃ by over half.", "The gradients are those of the magnetic state, whose order, uneven filling of the orbitals or slight distortion can give a site a gradient or an asymmetry that the structure's symmetry forbids. Where it makes a site's atoms differ, the largest is given. An NQR line leaves out the hyperfine field of that order, which would split it.", "The remaining notes are on the crystal's structure and ground state.", "r²SCAN puts the magnetic metals Cr, Fe and Co too low in energy beside many of their compounds, so one that has been made can seem unstable, most of all where that element is among its competing phases.", "r²SCAN can give a metal moments that are too large, or that the real one lacks, and can choose the wrong order."], "caution": "Some of these results are doubtful; see the notes after them.", "structure": {"cell": {"a": 9.166}, "sites": [["Y", "2a", 0, 0, 0], ["Fe", "8c", 0.25, 0.25, 0.25], ["Sb", "24g", 0, 0.1598, 0.3342]], "relaxed_in": "r²SCAN", "starting_structure": "a calculated one from the Alexandria database"}, "values": {"sites": {"Y": {"Vzz_1e21_V_per_m2": 0.0}, "Fe": {"Vzz_1e21_V_per_m2": 5.42, "asymmetry": 0.0}, "Sb": {"Vzz_1e21_V_per_m2": -17.7, "asymmetry": 0.46, "Vzz_axis": "along ⟨100⟩", "isotope": "121Sb", "quadrupole_coupling_size_MHz": 233, "highest_NQR_line_MHz": 67.3}}}, "ground_state": {"method": "r²SCAN", "program": "dft", "energy_above_hull_meV_per_atom": 88, "magnetic_order": "antiferromagnetic"}, "notes_on_the_results": {"notes": ["By Löwdin's projections, Sb's p orbital along the axis of Vzz holds 1.21 electrons, and the two across it 1.07 each on average. These counts move charge from anions to cations, so they compare only between sites with like neighbours, and to about 0.03 electron. In our tests an imbalance of under 0.2 electron followed the gradient poorly.", "At Fe, a coarser mesh of k-points may change the gradient by up to a quarter, or by 0.04 × 10²¹ V/m² where it is small."]}, "run_times": {"this_property": ["r²SCAN single point with electric field gradients, 2 runs (34 atoms, spin-polarised): 41 s (5×5×5 k-mesh) and 70 s (128 k-points) on 16 vCPUs (Intel Xeon).", "r²SCAN single point (34 atoms, 128 k-points, spin-polarised): 69 s on 16 vCPUs (Intel Xeon).", "Together these used 48 vCPU-minutes."]}}